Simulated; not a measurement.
{"formula": "BaCu2RhF8", "space_group": "C2/m", "property": "band gap", "method": {"name": "HSE06, without phonons or spin–orbit coupling", "program": "dft", "known_error": "In our tests HSE06 and r²SCAN disagreed on which magnets are half-metals, as on Co₂MnSi and Co₂FeSi, and we have no test of one spin's gap against measurement."}, "notes": ["HSE06 exaggerates a metal's splitting of the spins, and can make a half-metal of one that really has no such gap, or no moments.", "The calculation keeps the crystal's symmetry, so it could miss a gap that needs orbitals or charges to order, or atoms to pair.", "The remaining notes are on the crystal's structure and ground state.", "Without a U, r²SCAN can turn an insulating oxide or halide with moments into a metal.", "r²SCAN can give a metal moments that are too large, or that the real one lacks, and can choose the wrong order."], "caution": "The crystal's structure or ground state is in some doubt; see the notes after the results.", "structure": {"cell": {"a": 8.053, "b": 5.472, "c": 7.858, "beta": 93.84}, "sites": [["Ba", "2a", 0, 0, 0], ["Cu", "4i", 0.3289, 0, 0.7016], ["Rh", "2c", 0, 0, 0.5], ["F", "4i", 0.2424, 0, 0.4731], ["F", "4i", 0.3233, 0, 0.9399], ["F", "8j", 0.0174, 0.235, 0.6939]], "relaxed_in": "r²SCAN", "starting_structure": "a calculated one from the Alexandria database"}, "values": {"band_gap_eV": 0.0, "gap_of_one_spin_eV": 4.26, "sizes_of_the_largest_moments_within_atomic_spheres_μB": {"Cu": 0.45}}, "ground_state": {"method": "r²SCAN", "program": "dft", "energy_above_hull_meV_per_atom": 153, "band_gap_eV": 0.0, "magnetic_order": "ferromagnetic", "kind_of_order_is_decided_in_this_method": false}, "notes_on_the_results": {"notes": ["It is a half-metal in HSE06: the majority spin has a gap of 4.26 eV, with the Fermi level about 2.6 eV above the gap's lower edge.", "In r²SCAN it is a half-metal too.", "The remaining notes are on the crystal's structure and ground state.", "The magnetic order is undecided, since the lowest states are too close to rank with confidence.", "The ground state's Fermi level lies about 0.4 eV above a gap of about 0.3 eV, with 1 electron between them for every 12 atoms, and about 0.2 eV below a gap of about 1.0 eV, with 1 hole between them for every 12 atoms."]}, "run_times": {"this_property": ["HSE06 single point with band energies, 2 runs (12 atoms, 108 k-points, bands at 5 k-points, spin-polarised): 73 to 75 s each on 16 vCPUs (AMD EPYC).", "PBEsol+U single point, 2 runs (12 atoms, 18 k-points, spin-polarised): 8 to 10 s each on 4 vCPUs (AMD EPYC).", "PBEsol+U search for the lowest filling of the orbitals (12 atoms, 18 k-points, spin-polarised, light settings): 34 s on 4 vCPUs (AMD EPYC).", "Together these used 43 vCPU-minutes."]}}